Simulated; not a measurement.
{"formula": "CrMnP2", "space_group": "P2_1/m", "property": "relaxed structure and formation energy", "method": {"name": "r²SCAN", "program": "dft", "known_error": "On magnetic metals in our tests, it missed measured formation enthalpies by 0.08 eV per atom and volumes by 2% on average. Its competing phases and elements may have used any of our builds. Put on one zero, their energies agreed within 0.13 meV per atom in nine of ten, but about one magnetic run in fifty ended in another state."}, "notes": ["A learned potential took the relaxation's first steps, and DFT finished it. No distortion of lower symmetry was looked for, except any that an order of spins or orbitals brings, so the crystal may be unstable against one.", "The hull is built from a list of measured and predicted phases of these elements, in the same method. Most of those were relaxed by a learned potential and then loosely by DFT, which in a few left the potential's cell as it was.", "In our tests the cohesive energies of 22 transition metals missed by 0.4 eV per atom on average, and a compound carries its elements' errors in proportion.", "The states at the Fermi level are averaged over about 0.1 eV.", "A label such as P1 counts that element's sites, in the structure's order.", "r²SCAN puts the magnetic metals Cr, Fe and Co too low in energy beside many of their compounds, so one that has been made can seem unstable, most of all where that element is among its competing phases. In our tests, the formation energies of CoSb, Co₂P, Zr₂Co, HfCo₂, FeGe, FeSi and Cr₃Si lay about 0.1 to 0.2 eV per atom above measured ones, but those of Pt's alloys with Cr or Fe (CrPt₃, FePt, FePt₃ and Fe₃Pt) lay about as far below.", "r²SCAN can give a metal moments that are too large, or that the real one lacks, and can choose the wrong order."], "caution": "Some of these results are doubtful; see the notes after them.", "values": {"formation_energy_eV_per_atom": -0.549, "energy_above_hull_meV_per_atom": 16, "cohesive_energy_eV_per_atom": 3.92, "band_gap_eV": 0.0, "states_at_fermi_level_per_eV_per_atom": 0.43, "unenhanced_sommerfeld_coefficient_mJ_per_K2_per_mol_of_atoms": 1.0, "density_g_per_cm3": 4.88, "volume_Å3_per_atom": 14.36, "magnetic_order": "antiferromagnetic", "kind_of_order_is_decided_in_this_method": true, "net_moment_μB_per_formula_unit": 0.0, "dimensions_of_bonding": 3, "is_polar": false, "nearest_neighbours_Å": {"Cr–P": 2.39, "Mn–P": 2.42}, "neighbours": {"Cr": "6 P at 2.39 to 2.48 Å and 2 Mn at 2.80 and 2.83 Å [CrP₆ octahedron, angles 82 to 98°]", "Mn": "6 P (2 at 2.42, 1 at 2.43 and 3 at 2.45 Å) and 2 Cr at 2.80 and 2.83 Å [MnP₆ octahedron, angles 85 to 96°]", "P1": "3 Mn (1 at 2.43 and 2 at 2.45 Å) and 3 Cr (2 at 2.45 and 1 at 2.48 Å)", "P2": "3 Cr (1 at 2.39 and 2 at 2.42 Å) and 3 Mn (2 at 2.42 and 1 at 2.45 Å)"}, "shortest_distances_of_other_pairs_Å": {"Cr–Cr": 3.15, "Mn–Mn": 3.27}, "lowest_mixture_of_other_formulas": [{"formula": "CrP", "space_group": "Pnma", "share_of_atoms": 0.5, "formation_energy_eV_per_atom": -0.571, "structure_is_from": "the Materials Project"}, {"formula": "MnP", "space_group": "Pnma", "share_of_atoms": 0.5, "formation_energy_eV_per_atom": -0.558, "structure_is_from": "the Materials Project"}], "energy_above_that_mixture_meV_per_atom": 16}, "structure": {"cell": {"a": 5.609, "b": 3.451, "c": 5.935, "beta": 89.91}, "sites": [["Cr", "2e", 0.0031, 0.25, 0.2224], ["Mn", "2e", 0.5053, 0.25, 0.2665], ["P", "2e", 0.2282, 0.25, 0.5818], ["P", "2e", 0.7307, 0.25, 0.9123]], "relaxed_in": "r²SCAN", "before_relaxation": {"source": "a calculated one from the Open Quantum Materials Database", "space_group": "P2_1/m", "cell": {"a": 5.28, "b": 3.082, "c": 5.924, "beta": 90.13}, "sites": [["Cr", "2e", 0.0059, 0.25, 0.1924], ["Mn", "2e", 0.5057, 0.25, 0.3038], ["P", "2e", 0.1877, 0.25, 0.5638], ["P", "2e", 0.6851, 0.25, 0.9334]]}}, "notes_on_the_results": {"notes": ["Through its 6 P, Cr shares faces with 2 Mn, edges with 6 Cr, and corners with 12 Mn. Through its 6 P, Mn shares faces with 2 Cr, edges with 6 Mn, and corners with 12 Cr.", "The formation energy is relative to antiferromagnetic bcc Cr, antiferromagnetic δ-Mn (lower in r²SCAN than its usual form) and black P (measured enthalpies usually start from red P or else from white P, which lies higher).", "Another structure of this formula, one from the Materials Project in space group Pmc2_1, lies 10 meV per atom below the crystal. That structure has a formation energy of −0.559 eV per atom and 14.2 Å³ per atom, and is listed with 8 atoms in its primitive cell. On its own mesh of k-points, that structure's gap is zero in r²SCAN (a full calculation may find another magnetic order, and a gap that differs by about 1 eV).", "Against the structure on which the magnetic orders were first compared, the lowest one's relaxation strains the crystal by up to 1.5% and shifts atoms by up to 0.17 Å."]}, "run_times": {"relaxation_and_ground_state": ["The learned potential PET-OMat, first guess at the structure, which DFT may not use (8 atoms): 11 s on 4 vCPUs (AMD EPYC).", "r²SCAN single point, 2 runs (8 atoms): 9 s (90 k-points, spin-polarised) and 12 s (450 k-points, light settings) on 4 vCPUs (AMD EPYC).", "r²SCAN single point, 59 runs (spin-polarised): from 5 s (8 atoms, 448 k-points, light settings) to 44 s (16 atoms, 224 k-points, light settings) on 16 vCPUs (AMD EPYC), summing to 13 min.", "r²SCAN relaxation, 14 runs (spin-polarised): from 11 s (8 atoms, 320 k-points, 8 steps) to 86 s (16 atoms, 200 k-points, 12 steps) on 16 vCPUs (AMD EPYC), summing to 6.8 min.", "r²SCAN single point with band energies (16 atoms, 462 k-points, bands at 271 k-points, spin-polarised): 47 s on 16 vCPUs (AMD EPYC).", "Together these used 5.6 vCPU-hours."]}}